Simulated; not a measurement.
{"formula": "Rb2CeU3O12", "space_group": "R-3m", "property": "electric field gradients and quadrupole couplings", "method": {"name": "r²SCAN", "program": "dft", "known_error": "In our tests on 74 crystals, 83 quadrupole couplings of various elements lay typically 10% from the measured ones, and within 25% four times in five, though small ones can be far off."}, "notes": ["The gradients are for atoms at rest. Vzz is the tensor's principal value of largest size. A coupling is the size of eQVzz/h, for the isotope's tabulated quadrupole moment Q (Stone, IAEA, INDC(NDS)-0833, 2021). A site's number counts its element's sites in the structure's order. The gradients are calculated with harder PAW data than usual, which can change the gradients at elements other than U by about a tenth.", "Spin–orbit coupling is left out, which can move the gradients at and beside Ce and U. In our tests it moved some heavy elements' by next to nothing, and Bi's in Bi₂Se₃ by over half.", "The remaining notes are on the crystal's structure and ground state.", "Where empty 5f levels set the gap, that in r²SCAN can be far narrower than a hybrid functional's, and we haven't tested it against measurement.", "With spin–orbit coupling a gap in r²SCAN is usually too narrow, so it needn't be nearer the real one than the gap without."], "caution": "Some of these results are doubtful; see the notes after them.", "structure": {"cell": {"a": 8.016, "c": 19.147}, "sites": [["Rb", "6c", 0, 0, 0.3435], ["Ce", "3a", 0, 0, 0], ["U", "9d", 0.5, 0, 0.5], ["O", "18h", 0.1228, 0.8772, 0.1866], ["O", "18h", 0.1351, 0.8649, 0.9356]], "relaxed_in": "r²SCAN", "starting_structure": "a calculated one from the Alexandria database"}, "values": {"sites": {"Rb": {"Vzz_1e21_V_per_m2": -0.064, "asymmetry": 0.0, "isotope": "87Rb", "quadrupole_coupling_size_MHz": 0.207, "highest_NQR_line_MHz": 0.104}, "Ce": {"Vzz_1e21_V_per_m2": 6.95, "asymmetry": 0.0}, "U": {"Vzz_1e21_V_per_m2": 13.4, "asymmetry": 0.87, "Vzz_axis": "at 16° to its shortest bond (to O)"}, "O1": {"Vzz_1e21_V_per_m2": 2.28, "asymmetry": 0.58, "isotope": "17O", "quadrupole_coupling_size_MHz": 1.41, "highest_NQR_line_MHz": 0.4}, "O2": {"Vzz_1e21_V_per_m2": 1.79, "asymmetry": 0.52, "isotope": "17O", "quadrupole_coupling_size_MHz": 1.11, "highest_NQR_line_MHz": 0.318}}}, "ground_state": {"method": "r²SCAN", "program": "dft", "energy_above_hull_meV_per_atom": 65, "magnetic_order": "none"}, "notes_on_the_results": {"notes": ["Where the asymmetry is near 1, Vzz's sign and axis say little."]}, "run_times": {"this_property": ["r²SCAN single point with electric field gradients (18 atoms, 5×5×5 k-mesh, 800 eV cutoff): 4.4 min on 4 vCPUs (Intel Xeon)."]}}